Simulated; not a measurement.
{"title": "The residual resistivity of RuAl (CsCl type) with Zn on sites of Ru, 6.1 for each 100 of all its sites, which is 12% of its Ru sites", "composition, at.%": {"Ru": 43.9, "Al": 50.0, "Zn": 6.1}, "the perfect crystal": "RuAl (CsCl type), Pm-3m (221)", "series": ["The residual resistivity of RuAl (CsCl type) with Zn on sites of Ru", "The residual resistivity of RuAl (CsCl type) with defects, about 6 for each 100 of all the crystal's sites", "The residual resistivity of aluminides with Zn on sites of the other element, about 6 for each 100 of all the crystal's sites"], "method": "The Kubo–Greenwood formula, summed by our own script on the levels and velocities of plane-wave PAW DFT in VASP 6.6.1, in r²SCAN, PBEsol and LDA, all on structures that PBEsol relaxed at 400 eV on 2×2×2 k-points. Each method has one self-consistent run on each cell, on 8 other inequivalent k-points, at 400 eV, with a Gaussian smearing of 0.1 eV and the PBE PAW datasets Al, Zn and Ru. The runs have no spin, and no moments were tried. A periodic cell conducts perfectly by itself, so each one's conductivity, as a mean over directions, was summed with an added scattering rate η of 0.1 to 0.5 eV (a Lorentzian's half width), and fitted to 1/(ρ + aη) + cη. The result is the cells' mean ρ, and the extrapolation is our own. The atoms are at rest, so it leaves out phonons, as well as grain boundaries, surfaces, spin–orbit coupling and localisation beyond the cell.", "structures found by": "Three supercells of different shapes each had 106 Ru and 106 Al sites. In each, 13 random Ru atoms were replaced by Zn. Each cell was shaken and relaxed on the learned potential PET-MAD, and PBEsol then relaxed its atoms and its cell. The disorder is frozen in, and wasn't annealed. We didn't calculate whether the crystal would hold so much, or would hold it in this form, so a real film may instead have other defects, clusters or a second phase.", "our tests": "We compared about 680 of our results with about 3 defects for each 100 sites, in PBEsol, with the dilute limit by another method and program, which they needn't match exactly. In hosts with ample carriers, about 530 defects with no spin gave a median of 0.99 times that limit, with four fifths between 0.78 and 1.22 times, and all between 0.3 and 2.5. Another 70 weak scatterers, whose limit is under 5 µΩ·cm, gave 0.8 to 2.3 times, and 34 that were run with spin 0.2 to 1.9. In semimetals and other hosts with few carriers, 46 gave 0.1 to 3.3 times. That leaves out the cases that we call unresolved and ten whose guests lay in another place, and no larger amount was compared. The functionals share these errors, so their spread is no bound on them.", "lab check": "This method narrowly passed its lab check on crystals. r²SCAN (or PBEsol, for three with moments) was off by a factor of 1.32 on average, where our limit for passing is 1.35, against the measured residual resistivities of 21 crystals with 2 to 26% of vacancies or solutes. It gave 0.6 to 1.3 times the measured value, but 3.5 times for one nitride whose perfect crystal is unstable. It put in the right order all ten pairs that differ only in amount, and whose measured values differ by over 20%. None had interstitials or exchanged atoms, and none was of NiAl, TiN, Ru, Mo, Rh or Ir.", "results": {"r²SCAN": {"the residual resistivity, in µΩ·cm": 40.0, "the same from each cell alone, µΩ·cm": [37.9, 43.2, 38.9], "the same from η of 0.2 to 0.6 eV, µΩ·cm": 43.0, "the same for the perfect crystal, which should give zero, µΩ·cm": 0.2, "states at the Fermi level, per eV and atom": 0.54, "the perfect crystal's states there": 0.78}, "PBEsol": {"the residual resistivity, in µΩ·cm": 41.0, "the same from each cell alone, µΩ·cm": [39.5, 43.3, 40.2], "the same from η of 0.2 to 0.6 eV, µΩ·cm": 44.0, "the same for the perfect crystal, which should give zero, µΩ·cm": 0.2, "states at the Fermi level, per eV and atom": 0.59, "the perfect crystal's states there": 0.81}, "LDA": {"the residual resistivity, in µΩ·cm": 41.0, "the same from each cell alone, µΩ·cm": [39.6, 43.1, 40.4], "the same from η of 0.2 to 0.6 eV, µΩ·cm": 44.0, "the same for the perfect crystal, which should give zero, µΩ·cm": 0.2, "states at the Fermi level, per eV and atom": 0.58, "the perfect crystal's states there": 0.81}}, "the methods' range, as % of their mean": 2, "the resistivity over the number of defects for each 100 of all the sites, µΩ·cm": {"r²SCAN": 6.5, "PBEsol": 6.7, "LDA": 6.7}, "the relaxed cells, in PBEsol": {"density, g/cm³": 7.71, "the perfect crystal's density, g/cm³": 8.06, "swelling over the perfect crystal with as many sites, % by volume (unsure by 0.5 points or more)": 0.9, "the largest principal strain of any cell against the perfect crystal, at equal volumes, % (unsure by up to 2 points)": 0.7, "rms move of the atoms from their sites, Å": 0.1, "shortest and typical distance from an atom of the first element to the nearest of the second, Å": {"Zn–Zn": [3.01, 3.86], "Zn–Ru": [2.76, 2.83], "Zn–Al": [2.56, 2.61], "Ru–Ru": [2.89, 2.96], "Ru–Al": [2.46, 2.51], "Al–Al": [2.73, 2.87]}}, "the first cell": {"vectors, Å": [[0.009, -11.994, 5.97], [2.979, -6.001, -11.944], [14.864, 2.987, 2.985]], "atoms, Å": [["Al", 4.46, -10.5, -7.44], ["Al", 4.43, -16.59, -4.41], ["Al", 4.44, -13.44, -4.44], ["Al", 4.43, -13.42, -1.59], ["Al", 4.46, -10.49, -4.48], ["Al", 4.52, -10.57, -1.58], ["Al", 4.48, -10.62, 1.51], ["Al", 4.48, -10.63, 4.51], ["Al", 4.38, -7.58, -7.52], ["Al", 4.39, -7.58, -4.42], ["Al", 4.54, -7.49, -1.59], ["Al", 4.46, -7.43, 1.55], ["Al", 4.48, -7.35, 4.5], ["Al", 4.38, -4.51, -7.55], ["Al", 4.39, -4.5, -4.41], ["Al", 4.55, -4.42, -1.59], ["Al", 4.51, -4.43, 1.56], ["Al", 7.46, -10.49, -7.46], ["Al", 4.44, -13.42, 1.56], ["Al", 4.47, -1.51, -1.48], ["Al", 4.46, -1.52, 1.51], ["Al", 7.49, -16.56, -4.4], ["Al", 7.44, -13.5, -4.48], ["Al", 7.46, -13.49, -1.51], ["Al", 7.4, -10.43, -4.55], ["Al", 7.36, -10.45, -1.44], ["Al", 7.43, -10.48, 1.33], ["Al", 7.41, -10.47, 4.65], ["Al", 7.52, -7.6, -7.54], ["Al", 7.52, -7.59, -4.41], ["Al", 7.41, -7.5, -1.5], ["Al", 7.46, -7.45, 1.42], ["Al", 7.49, -7.44, 4.54], ["Al", 10.48, -13.56, -4.54], ["Al", 7.55, -4.49, -7.55], ["Al", 7.48, -4.63, -4.48], ["Al", 7.36, -4.59, -1.46], ["Al", 7.45, -4.51, 1.45], ["Al", 7.46, -4.5, 4.48], ["Al", 7.46, -13.37, 1.43], ["Al", 7.34, -1.52, -1.41], ["Al", 7.46, -1.52, 1.45], ["Al", 10.43, -7.52, -7.48], ["Al", 7.45, -10.5, 7.46], ["Al", 10.47, -13.59, -1.44], ["Al", 10.49, -10.43, -4.55], ["Al", 10.48, -10.42, -1.43], ["Al", 10.44, -10.41, 1.42], ["Al", 10.47, -10.41, 4.54], ["Al", 10.4, -7.53, -4.47], ["Al", 10.41, -7.52, -1.49], ["Al", 10.39, -7.5, 1.5], ["Al", 10.41, -7.49, 4.46], ["Al", 13.34, -13.43, -4.52], ["Al", 10.42, -4.51, -7.47], ["Al", 10.43, -4.6, -4.55], ["Al", 10.46, -4.58, -1.46], ["Al", 10.4, -4.51, 1.49], ["Al", 10.43, -4.5, 4.44], ["Al", 10.46, -1.51, -4.57], ["Al", 10.49, -1.52, -1.42], ["Al", 10.4, -1.52, 1.47], ["Al", 13.42, -7.5, -7.5], ["Al", 10.35, 1.43, 1.43], ["Al", 13.32, -13.44, -1.44], ["Al", 13.39, -10.51, -4.44], ["Al", 13.38, -10.54, -1.5], ["Al", 13.32, -10.58, 1.45], ["Al", 13.29, -10.56, 4.5], ["Al", 13.4, -7.51, -4.46], ["Al", 13.38, -7.49, -1.49], ["Al", 13.36, -7.45, 1.48], ["Al", 13.27, -7.49, 4.48], ["Al", 13.4, -7.5, 7.47], ["Al", 13.34, -4.58, -7.42], ["Al", 13.38, -4.52, -4.46], ["Al", 13.38, -4.49, -1.52], ["Al", 13.41, -4.49, 1.5], ["Al", 13.35, -4.44, 4.4], ["Al", 16.31, -10.47, -4.39], ["Al", 13.35, -1.48, -4.45], ["Al", 13.35, -1.5, -1.53], ["Al", 13.35, -1.55, 1.42], ["Al", 13.31, -1.57, 4.53], ["Al", 13.38, 1.5, 1.35], ["Al", 16.32, -4.52, -7.32], ["Al", 16.42, -13.47, -1.45], ["Al", 16.36, -10.53, -1.5], ["Al", 16.42, -10.58, 1.43], ["Al", 1.58, -13.54, 1.53], ["Al", 16.34, -7.53, -4.45], ["Al", 16.34, -7.51, -1.49], ["Al", 1.45, -10.52, -1.61], ["Al", 1.59, -10.55, 1.59], ["Al", 1.48, -10.65, 4.49], ["Al", 16.33, -4.5, -4.45], ["Al", 16.35, -4.49, -1.49], ["Al", 1.4, -7.48, -1.57], ["Al", 1.5, -7.42, 1.54], ["Al", 4.49, -13.37, -7.46], ["Al", 16.37, -1.49, -4.47], ["Al", 1.52, -4.49, -4.51], ["Al", 1.47, -4.46, -1.65], ["Al", 1.48, -4.49, 1.63], ["Al", 1.54, -1.46, -1.54], ["Al", 4.51, -7.47, -10.36], ["Zn", 2.99, -9.09, -0.04], ["Zn", 2.98, -5.84, -0.05], ["Zn", 5.94, -15.04, -5.98], ["Zn", 5.97, -9.01, 3.01], ["Zn", 5.93, -6.15, -6.0], ["Zn", 5.91, -2.92, -5.98], ["Zn", 8.98, -11.94, -2.99], ["Zn", 8.95, -11.86, 3.02], ["Zn", 8.93, -3.11, -2.98], ["Zn", 14.84, -15.01, -2.98], ["Zn", 14.85, -9.03, 3.0], ["Zn", 14.87, -5.98, 5.98], ["Zn", 14.86, -0.01, 3.0], ["Ru", 14.83, -3.05, 5.97], ["Ru", 14.77, 2.88, 2.98], ["Ru", 3.09, -15.03, -6.06], ["Ru", 3.02, -14.99, -3.04], ["Ru", 2.98, -12.01, -5.96], ["Ru", 2.94, -11.97, -2.99], ["Ru", 2.91, -11.96, -0.02], ["Ru", 3.01, -11.97, 3.01], ["Ru", 2.94, -9.04, -8.97], ["Ru", 2.96, -9.0, -5.96], ["Ru", 2.96, -9.0, -2.9], ["Ru", 3.03, -8.99, 3.04], ["Ru", 2.94, -6.04, -8.95], ["Ru", 3.05, -6.0, -5.96], ["Ru", 2.98, -6.01, -2.91], ["Ru", 3.0, -6.01, 2.96], ["Ru", 3.09, -2.98, -5.99], ["Ru", 3.02, -2.98, -2.97], ["Ru", 2.88, -3.06, 0.0], ["Ru", 2.94, 0.0, 0.07], ["Ru", 5.98, -15.01, -2.97], ["Ru", 5.96, -12.01, -5.95], ["Ru", 6.04, -12.01, -3.01], ["Ru", 5.92, -12.03, -0.03], ["Ru", 6.12, -11.93, 2.98], ["Ru", 5.95, -9.02, -8.94], ["Ru", 5.94, -8.93, -5.98], ["Ru", 5.96, -9.01, -2.98], ["Ru", 5.78, -8.98, 0.08], ["Ru", 5.83, -8.97, 5.93], ["Ru", 5.97, -6.0, -8.83], ["Ru", 5.95, -6.0, -3.1], ["Ru", 5.83, -6.01, 0.0], ["Ru", 5.99, -6.03, 2.98], ["Ru", 6.09, -2.97, -3.12], ["Ru", 5.92, -3.03, -0.02], ["Ru", 6.01, -3.01, 2.96], ["Ru", 5.92, 0.0, 0.03], ["Ru", 8.96, -14.93, -3.0], ["Ru", 8.95, -11.99, -5.9], ["Ru", 8.94, -12.01, -0.06], ["Ru", 8.95, -9.01, -5.98], ["Ru", 8.94, -9.11, -2.97], ["Ru", 8.89, -8.99, -0.01], ["Ru", 8.82, -9.07, 2.98], ["Ru", 8.93, -9.0, 5.96], ["Ru", 8.98, -6.03, -8.96], ["Ru", 8.86, -6.03, -5.99], ["Ru", 8.94, -6.0, -2.97], ["Ru", 8.92, -6.0, -0.03], ["Ru", 8.92, -6.01, 2.97], ["Ru", 8.82, -3.01, -5.89], ["Ru", 8.91, -3.02, -0.11], ["Ru", 8.94, -3.01, 2.97], ["Ru", 8.93, -0.03, -0.08], ["Ru", 11.98, -15.01, -2.99], ["Ru", 11.93, -11.96, -5.98], ["Ru", 11.82, -12.01, -2.99], ["Ru", 11.86, -11.99, -0.01], ["Ru", 11.77, -11.99, 2.98], ["Ru", 11.95, -8.98, -6.0], ["Ru", 11.91, -9.0, -2.98], ["Ru", 11.94, -8.96, 0.01], ["Ru", 11.94, -9.01, 2.97], ["Ru", 11.89, -8.95, 6.03], ["Ru", 11.93, -6.02, -8.98], ["Ru", 11.9, -6.06, -5.98], ["Ru", 11.89, -6.02, -3.0], ["Ru", 11.9, -6.01, 0.01], ["Ru", 11.94, -5.99, 2.98], ["Ru", 11.95, -5.97, 5.99], ["Ru", 11.9, -3.05, -5.96], ["Ru", 11.8, -3.02, -3.01], ["Ru", 11.89, -3.04, -0.01], ["Ru", 11.91, -2.97, 2.95], ["Ru", 11.89, -0.01, 0.02], ["Ru", 11.99, 0.07, 2.98], ["Ru", 14.89, -12.08, -2.98], ["Ru", 14.87, -12.02, 0.0], ["Ru", 14.88, -11.92, 2.99], ["Ru", 14.86, -9.04, -5.95], ["Ru", 14.85, -9.01, -2.94], ["Ru", 14.84, -9.04, 0.04], ["Ru", 14.85, -8.97, 5.88], ["Ru", 14.86, -6.02, -5.95], ["Ru", 14.87, -6.0, -2.97], ["Ru", 14.85, -6.01, 0.01], ["Ru", 15.01, -6.06, 3.1], ["Ru", 14.82, -2.98, -5.99], ["Ru", 14.86, -2.99, -3.0], ["Ru", 14.85, -2.98, -0.04], ["Ru", 14.98, -2.93, 2.99], ["Ru", 14.87, 0.02, -0.02]]}, "run_times": ["relaxations with the learned potential PET-MAD, and not DFT, 4 runs (212 atoms): 16 to 30 s each on 4 vCPUs (AMD EPYC, Intel Xeon).", "PBEsol relaxation, in VASP, 4 runs (212 atoms): 563 to 1,630 s each on 32 vCPUs (AMD EPYC, Intel Xeon).", "r²SCAN single point with optical matrix elements, in VASP, 6 runs (212 atoms): 1,900 to 2,964 s each on 32 vCPUs (AMD EPYC, Intel Xeon).", "PBEsol single point with optical matrix elements, in VASP, 6 runs (212 atoms): 965 to 2,339 s each on 32 vCPUs (AMD EPYC, Intel Xeon).", "LDA single point with optical matrix elements, in VASP, 6 runs (212 atoms): 1,950 to 2,399 s each on 32 vCPUs (AMD EPYC, Intel Xeon)."]}